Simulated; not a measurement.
{"formula": "BeSnAsP", "space_group": "I2_12_12_1", "property": "self-trapping of a carrier as a small polaron", "of": {"carrier": "hole"}, "method": {"name": "r²SCAN supercell at one k-point, searched from several distortions in PBEsol, with the carrier's self-interaction avoided by taking its energy from an orbital of the distorted, neutral cell and its forces from a run with a twentieth of it", "program": "VASP 6.6.1, with our DFT code for the permittivities", "known_error": "In 34 cases in oxides and halides, of which only three were free holes, it agreed with measurement on whether a carrier traps itself."}, "notes": ["A starting distortion around a single atom was calculated for As, P and Sn, and for no other element.", "The values leave out spin–orbit coupling."], "values": {"trapping_energy_eV": 0.0}, "structure": {"cell": {"a": 5.509, "b": 5.508, "c": 11.087}, "sites": [["Be", "4c", 0, 0.25, 0.1321], ["Sn", "4c", 0, 0.25, 0.6268], ["As", "4b", 0.25, 0.443, 0], ["P", "4a", 0.2026, 0, 0.25]], "relaxed_in": "r²SCAN", "starting_structure": "a calculated one from the Open Quantum Materials Database"}, "ground_state": {"method": "r²SCAN", "program": "our DFT code", "energy_above_hull_meV_per_atom": 8, "magnetic_order": "none"}, "notes_on_the_results": {"notes": ["The supercell has 48 atoms, and its images lie 10.3 Å apart. In that cell, at one mean-value k-point, away from Γ, VASP relaxed three starting distortions with PBEsol, in which none bound the hole, and then the likeliest of them with r²SCAN. In r²SCAN, at that k-point, the undistorted cell's highest filled orbital is 40% on As, 35% on P, 14% on Sn and 11% on Be, counting only what lies within spheres about the atoms.", "No self-trapped hole was found. From the likeliest starting structure it spread too far to count as localised in both functionals, even when the forces that it exerts on the atoms were artificially increased. So the trapping energy is given as 0. A large polaron, wider than the cell, isn't ruled out.", "The remaining notes are on the crystal's structure and ground state.", "At its size, the gap in r²SCAN is typically 20 to 40% too narrow, by our tests, and can be under half the real one."]}, "run_times": {"this_property": ["Our DFT code, r²SCAN single point (8 atoms, 48 k-points): 8 s on 4 vCPUs (AMD EPYC).", "Our DFT code, r²SCAN DFPT Γ-point phonons, permittivity and Born charges with their ground state (8 atoms, 128 k-points, 432-point k-mesh for the density and further k-points of its own for the field's response): 3.2 min on 16 vCPUs (AMD EPYC)."]}}